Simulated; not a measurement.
{"formula": "Sr6ZrO8", "space_group": "Fm-3m", "property": "point defect", "of": {"defect": "Sr on Zr's site"}, "method": {"name": "HSE06 supercell at one k-point, with the atoms held where r²SCAN left them after a search in PBEsol, and corrected for its size", "program": "VASP 6.6.1, with our DFT code for the band gap and the permittivities, and pydefect 0.10.1 for the correction", "known_error": "This sort of defect wasn't checked systematically, but donors' levels deeper than 0.1 eV were 0.3 eV from measured ones on average, and anion vacancies' 0.5 eV; it binds localised holes less deeply than our study in r²SCAN, by up to 2 eV in the widest gaps."}, "notes": ["Each charge's spin was chosen at a k-point that splits degenerate levels, and in PBEsol unless another came close there, so a higher one may be the true one. Only the nearest neighbours are listed, so longer bonds may be left out.", "The remaining notes are on the crystal's structure and ground state.", "The gap in r²SCAN is typically 20 to 30% too narrow, by our tests."], "caution": "Some of these results are doubtful; see the notes after them.", "structure": {"cell": {"a": 10.145}, "sites": [["Sr", "24d", 0, 0.25, 0.25], ["Zr", "4a", 0, 0, 0], ["O", "8c", 0.25, 0.25, 0.25], ["O", "24e", 0.211, 0, 0]], "relaxed_in": "r²SCAN", "starting_structure": "a calculated one from the Alexandria database"}, "values": {"host_band_gap_eV": 5.3, "stable_charges": null, "transition_levels": [{"charges": "+1/0", "above_valence_band_eV": null, "below_conduction_band_eV": null}, {"charges": "0/-1", "above_valence_band_eV": 0.84, "below_conduction_band_eV": 4.46}, {"charges": "-1/-2", "above_valence_band_eV": 1.37, "below_conduction_band_eV": 3.93}]}, "ground_state": {"method": "r²SCAN", "program": "our DFT code", "energy_above_hull_meV_per_atom": 19, "magnetic_order": "none"}, "notes_on_the_results": {"notes": ["Charges from +2 to −2 were calculated, in a supercell of 60 atoms whose images lie 10.1 Å apart. There, at one mean-value k-point, away from Γ, VASP relaxed 18 defect structures with PBEsol, and then, with r²SCAN, the best at each charge that the defect held. A relaxation stops, often at its first step in the second functional, once it is predicted to gain under 4 meV more in the first or 8 meV in the second, and that gain is counted. One that runs out of steps may have up to 50 meV left. The size correction (after Kumagai and Oba) uses a static permittivity of 13.7.", "VASP then ran HSE06 on five of the defect's structures and on the perfect cell, with the atoms held. Those are the states that were stable in r²SCAN or might become so, and the hybrid hasn't tested any other charge. The valence-band top is the perfect cell's highest level, moved by r²SCAN's step from its k-point to the true top, and the gap of 5.3 eV is HSE06's by our DFT code.", "The study in r²SCAN has these doubts. At a charge of +1, but for the move of the valence-band top to HSE06's, holes are bound hardly more deeply than in the perfect crystal, if at all, and may lie on the host. So that charge isn't counted. By this method a hole also traps itself in the perfect crystal, by 0.62 eV, so no more than the rest of its depth binds it to the defect. Whether a charge more positive than 0 is stable isn't known, since that turns on an energy that this method can't give. The hybrid ran only on its structures, so a level beside a charge of +1 isn't settled here either.", "As the Fermi level rises through the gap, the defect's charge seems to go from +1 to 0, then −1, then −2. (+1/0) isn't settled, and came out 0.84 eV above the valence-band top and 4.46 eV below the conduction-band bottom. (0/−1) lies 0.84 eV above the valence-band top and 4.46 eV below the conduction-band bottom. (−1/−2) lies 1.37 eV above the valence-band top and 3.93 eV below the conduction-band bottom.", "Counting from the valence-band top, the study from r²SCAN's energies, in the same gap, has (+1/0) at 0.81 eV; (0/−1) unsettled at 0.96 eV; (−1/−2) at 1.81 eV. That study's energy at a charge of −1 isn't plain r²SCAN's, whose self-interaction tends to spread a carrier. The trapped hole's energy is taken from its orbital, as calculated in the same structure without that carrier. Not all of that study's levels are settled.", "At a charge of −2, it has 6 O at 2.48 Å, where Zr had 6 O at 2.14 Å. At a charge of −1, with one unpaired electron and 73% of the atoms' spin on one O, it has 6 O at 2.39 to 2.49 Å, where Zr had 6 O at 2.14 Å. At a charge of 0, with two unpaired electrons and 93% of the atoms' spin on six O, it has 6 O at 2.42 Å, where Zr had 6 O at 2.14 Å. At a charge of +1, with one unpaired electron and 97% of the atoms' spin on six O, it has 6 O at 2.38 Å, where Zr had 6 O at 2.14 Å.", "With self-interaction taken out, the study in r²SCAN traps a hole 1.81 eV from the valence-band top, at a charge of −1. Methods can differ by half an eV or more on such a carrier, even on one structure.", "HSE06 often makes so wide a gap too narrow, by a few tenths of an eV or, in the widest, by over 2 eV, so levels may lie further from one edge or both than is given, and one just inside the true gap may be missed."]}, "run_times": {"this_property": ["Our DFT code, r²SCAN single point (15 atoms, 4×4×4 k-mesh): 7 s on 4 vCPUs (Intel Xeon 6975P-C).", "Our DFT code, HSE06 single point with band energies (15 atoms, 3×3×3 k-mesh, bands at 1 k-point): 19 s on 16 vCPUs (AMD EPYC).", "Our DFT code, r²SCAN single point with band energies (15 atoms, 4×4×4 k-mesh, bands at 4 k-points): 6 s on 4 vCPUs (Intel Xeon).", "Our DFT code, r²SCAN DFPT Γ-point phonons, permittivity and Born charges with their ground state (15 atoms, 4×4×4 k-mesh, further k-points of its own for the field's response): 73 s on 4 vCPUs (AMD EPYC 9R45).", "pydefect, finite-size charge corrections, 27 runs: 2 to 3 s each on 4 vCPUs, summing to 57 s.", "Its runs, timed or not, include those on the perfect crystal, and the semilocal search for the defect's structures."]}}